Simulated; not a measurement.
{"formula": "MgCo4In", "space_group": "F-43m", "property": "magnetic ground state among collinear orders", "method": {"name": "r²SCAN", "program": "dft", "known_error": "On metals of V to Ni other than oxides and halides in our tests, it told rightly whether a magnet has a net moment or is an antiferromagnet in 82 of 96, made strong magnets' net moments 14% too large on average, and gave moments to 13 of 22 that have no magnetic order. Its competing phases and elements may have used any of our builds. Put on one zero, their energies agreed within 0.13 meV per atom in nine of ten, but about one magnetic run in fifty ended in another state."}, "notes": ["The moments are spins alone, and a site's is that within a sphere whose radius is about 0.4 of its atom's shortest bond.", "Moments that are too large can reverse the polarisation's sign, as they do in iron.", "r²SCAN puts the magnetic metals Cr, Fe and Co too low in energy beside many of their compounds, so one that has been made can seem unstable, most of all where that element is among its competing phases.", "In our tests r²SCAN made most magnetic metals' net moments too large, a few by over half. A weak moment can be several times too large, and even a large one may not be real."], "caution": "Some of these results are doubtful; see the notes after them.", "values": {"magnetic_order": "ferromagnetic", "kind_of_order_is_decided_in_this_method": true, "net_moment_μB_per_formula_unit": 7.06, "magnetisation_T": 1.0, "site_moments_μB": {"Mg": -0.1, "Co": 1.93, "In": -0.03}, "spin_polarisation_at_fermi_level_percent": -51, "list_of_orders": [{"order": "parallel spins", "energy_meV_per_magnetic_atom": 0}, {"order": "spins opposed in none of the Co–Co pairs at 2.43 Å and half at 2.45 Å", "energy_meV_per_magnetic_atom": 87}, {"order": "spins opposed in none of the Co–Co pairs at 2.43 Å and 2/3 at 2.45 Å", "energy_meV_per_magnetic_atom": 108}, {"order": "spins opposed in half of the Co–Co pairs at 2.43 Å and none at 2.45 Å", "energy_meV_per_magnetic_atom": 114}]}, "structure": {"cell": {"a": 6.9}, "sites": [["Mg", "4a", 0, 0, 0], ["Co", "16e", 0.6256, 0.6256, 0.6256], ["In", "4c", 0.25, 0.25, 0.25]], "relaxed_in": "r²SCAN", "starting_structure": "a calculated one from the Alexandria database"}, "ground_state": {"method": "r²SCAN", "program": "dft", "energy_above_hull_meV_per_atom": 88}, "notes_on_the_results": {"notes": ["By their coarse meshes of k-points, the list's energies can be several meV off.", "The polarisation is averaged over about 0.1 eV, and is negative since it favours the minority spin.", "This is the lowest state found from eight collinear starts. The list's distances and energies, per Co, are from rougher runs with fewer k-points, on the structure relaxed from parallel spins. With the two compared states relaxed and with the full k-points, the best other state lies 76 meV per Co higher. The list leaves out further states, from +149 up."]}}